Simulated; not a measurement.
{"formula": "SrTeSe2", "space_group": "Pm", "property": "electric field gradients and quadrupole couplings", "method": {"name": "r²SCAN+rVV10", "program": "dft", "known_error": "In our tests on 74 crystals, 83 quadrupole couplings of various elements lay typically 10% from the measured ones, and within 25% four times in five, though small ones can be far off."}, "notes": ["The gradients are for atoms at rest. Vzz is the tensor's principal value of largest size. A coupling is the size of eQVzz/h, for the isotope's tabulated quadrupole moment Q (Stone, IAEA, INDC(NDS)-0833, 2021). A site's number counts its element's sites in the structure's order.", "Spin–orbit coupling is left out, which can move the gradients at and beside Te. In our tests it moved some heavy elements' by next to nothing, and Bi's in Bi₂Se₃ by over half."], "caution": "Some of these results are doubtful; see the notes after them.", "structure": {"cell": {"a": 4.194, "b": 5.003, "c": 5.807, "beta": 106.06}, "sites": [["Sr", "1a", 0, 0, 0], ["Te", "1b", 0.4543, 0.5, 0.4323], ["Se", "1a", 0.6904, 0, 0.4419], ["Se", "1b", 0.4678, 0.5, 0.9194]], "relaxed_in": "r²SCAN+rVV10", "starting_structure": "a calculated one from the Alexandria database"}, "values": {"sites": {"Sr": {"Vzz_1e21_V_per_m2": -0.92, "asymmetry": 0.43, "Vzz_axis": "along c", "isotope": "87Sr", "quadrupole_coupling_size_MHz": 6.75, "highest_NQR_line_MHz": 1.11}, "Te": {"Vzz_1e21_V_per_m2": -69.4, "asymmetry": 0.31}, "Se1": {"Vzz_1e21_V_per_m2": 42.6, "asymmetry": 0.35}, "Se2": {"Vzz_1e21_V_per_m2": 42.2, "asymmetry": 0.23}}}, "ground_state": {"method": "r²SCAN+rVV10", "program": "dft", "energy_above_hull_meV_per_atom": 94, "magnetic_order": "none"}, "notes_on_the_results": {"notes": ["At Te, Se1 and Se2, a coarser mesh of k-points may change the gradient by up to a quarter, or by 0.04 × 10²¹ V/m² where it is small."]}, "run_times": {"this_property": ["r²SCAN+rVV10 single point with electric field gradients, 2 runs (4 atoms): 31 s (3,360 k-points) and 63 s (8,400 k-points) on 16 vCPUs (Intel Xeon)."]}}